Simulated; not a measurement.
{"film": "amorphous SnO₂", "defect": "a proton", "series": "Protons in whole cells of amorphous oxides, from film to film", "method": "Plane-wave PAW DFT in our DFT code, at the one k-point (¼, ¼, ¼) and at the film's own fixed lattice. r²SCAN found the structures, with the middle of a smooth cutoff at 330 eV in the searches and then at 540 eV. HSE06, DD-PBE0 and HISS are single points at those structures, at 510 eV. DD-PBE0 has 1/ε∞ = 0.259 of exact exchange, by the film's calculated ε∞, and HISS is a double range-separated hybrid. An even number of electrons was relaxed without spin, and then tested for a lower magnetic state in r²SCAN, but not in the hybrids. \"HSE06, relaxed\" has each structure converged again in HSE06. The search alone was at the k-point (½, ½, ½). A site is named by the metals about its O in the perfect film. The proton was relaxed from three starts on every O, and from more on the lower ones, with no anneal of the film. The hydride was relaxed in holes throughout the cell, and again about the lowest. A minimum or a hop wasn't kept if its atoms that move over 0.5 Å are 20 or more, and form a chain across the cell, and so join their own images. A glass can relax for good when it's disturbed. So at low or limiting minima the defect was undone and the film relaxed, and any gain of over 0.05 eV was added back there, and at each minimum that is nearer to that film than to the first. That test can miss a gain, so a low site may still owe some of its depth to one. It can also find a gain that a form hadn't taken, which puts that form too high. At −1, H was also searched throughout the cell as a hydroxyl beside two electrons that metals trap, mostly by drawing two metals together as the O between them made way, or by making room for a lone pair on any Sn, Sb or Ge. That search was at (¼, ¼, ¼), and passed over any form whose undoing left the glass itself lower. Each such form has its own correction for images. It had no hops, so how fast it arises is unknown. The table's energies are r²SCAN single points at 540 eV on the search's structures. An O's lowest minimum may also be one that the search for hops came upon, and the low sites were searched hardest. The cell's lowest were relaxed again at 540 eV. A formation energy has the Fermi level at the same method's conduction edge, with the atoms at rest, counts O from ½O₂ and H from ½H₂, and has Kumagai and Oba's correction for a charge's images, as the mean over the cell's converged structures at that charge. The level is the Fermi level at which the lowest forms that were found at the two charges tie, wherever they lie in the cell. It's counted from that edge, so one in the gap is negative. Lengths, charges and harmonic wavenumbers are r²SCAN's. A metal counts as bonded to O and to H within 2.6 and 2.35 Å for Sn. A bond to O is broken or made if it passes that by 0.15 Å on both sides.", "film's_making": "The film is modelled by 6 cubic and periodic cells of 156 atoms, with no surface and no hydrogen of their own. They're fully oxidised (Sn at +4), so no cation dopes them, and they have no carriers. A learned potential cooled each from a melt, at 30 K/ps from 1,900 to 700 K, at no pressure. r²SCAN relaxed the cells to zero pressure, though a cube keeps a shear stress, mostly of 1 to 2 GPa, and aged them: it put a vacancy (neutral, and +2) or a proton at each O, or a hydride beside each metal atom, relaxed, undid that and relaxed again, and kept forms that were over 0.04 eV lower with no O–O or metal–metal bond. A wider search can still find lower ones. A sputtered or ALD film isn't made so, and its structure may differ.", "known_errors": "The following tests are of the same methods in amorphous In–Ga–Zn oxides, and not in this film. In six cells of different compositions, r²SCAN's search for the proton went on with more starts at every O and about 70% more hops, which lowered the lowest site in one, by 0.06 eV. An anneal by a learned potential, of 32 ps at up to 900 K, then led to a deeper site in two, by 0.12 and 0.18 eV (9 and 15% of the long-range barrier), or in all six, by up to 0.5, if changes that span the cell count. None of those cells was of lowered density. Some of a site's depth in a hybrid may be a gain of the film's that r²SCAN lacks. The remaining tests were of defects at single sites in such films. Forms in five compositions were relaxed again in cells eight times as large, in r²SCAN at the lower cutoff and with no new search. Some bare vacancies then gave their electrons to the band, and fell by 0.4 to 1.5 eV (30% of r²SCAN's gap or more), so the small cell can hold forms that a film wouldn't. They were all three neutral ones whose filled level lay within 0.3 eV of the conduction edge, three of 13 from there to 0.7, and seven of nine at +1 within 0.6, but none of 13 deeper forms. With electrons kept at the defect, 39 levels moved by 0.05 eV (root mean square; 4% of that gap), and 81 formation energies by 0.06, but 20 others, in which more than five atoms move over 0.5 Å, by 0.18 (15%). At the same structures, 16 r²SCAN levels differed in VASP by 0.04 eV, and 40 formation energies by 0.07 (root mean squares; 3 and 5% of the gap). From each method's conduction edge, 29 levels lay on average 0.57 eV higher in r²SCAN than in the RPA with G₀W₀'s edge, and 0.40 higher in HSE06 (19 and 14% of G₀W₀'s gap). DD-PBE0's and HISS's differed from the RPA's by 2 and 5% of it (root mean squares), though their gaps are 17% wider. Those tests were made before the hydroxyl was searched at −1. With about twice the starts its energy stayed within 0.05 eV at 17 of 24 sites, fell at six, by up to 0.3 eV (about 25% of r²SCAN's gap), and rose at one, by 0.4. A site then also starts from the whole cell's other minima, which lowered about one in eight, by a median of 0.3 eV and up to 1.2. Others may be missed by as much. In cells eight times as large, 20 forms with two electrons trapped beside one H were relaxed again too. Five of the nine whose filled level lay over r²SCAN's conduction edge or within 0.3 eV of it gave them to the band, but none of 11 deeper ones. With their electrons kept, their levels moved by 0.05 eV (root mean square; 3% of r²SCAN's gap). With the hydroxyl, 13 r²SCAN levels differed in VASP by 0.02 eV (2% of the gap), and 11 lay on average 0.57 eV over the RPA's, HSE06's 0.36 over, DD-PBE0's 0.04 under and HISS's 0.06 over (19, 12, 1 and 2% of G₀W₀'s gap). The correction for images puts its whole charge at the H, which by a model of two point charges lowers its level by about 0.02 eV.", "lab_check": "Nothing that this method gives for defects in this film has been checked against measurements. Against six measured amorphous oxides with Sn or Mg, HSE06's gaps were on average 31% too narrow, and HISS's and DD-PBE0's 12 and 15% off (root mean squares). What follows is of the same method in oxides of In, Ga and Zn alone. We found no measured thermodynamic level or formation energy of this defect in an amorphous film, so those and their trends with composition are unchecked. r²SCAN and HSE06 make H a shallow donor in crystalline ZnO, In₂O₃ and β-Ga₂O₃, as H or muonium is observed to be, while DD-PBE0 and HISS put its (+1/−1) level 0.3 eV under β-Ga₂O₃'s conduction edge. In dense amorphous InGaZnO₄ each method makes the lowest H⁺ stabler than the lowest H⁻ up to the conduction edge, in all eight cells, and in HSE06 no neutral atom was stable at any of 58 sites, as measured carriers and muons imply. A hydroxyl beside two trapped electrons, which was searched after that check, is stabler than the cell's lowest H⁺ at the edge in one of them in DD-PBE0 and HISS, and in none in r²SCAN or HSE06. With no bar set, H⁻'s filled level there (at the 50 or so sites where it stood out from the valence band) was on average 27% shallower in HSE06 than a measured state that grows with H but may be OH's, and 3 to 6% deeper in HISS and DD-PBE0. Five of hydrogen's harmonic wavenumbers in crystalline ZnO and In₂O₃ were 5.3% from measured ones in r²SCAN (root mean square, with the stretches' anharmonicity taken out), which just misses our bar of 5%. HSE06's gap of amorphous InGaZnO₄ is 21% under measured ones, and DD-PBE0's and HISS's are 8 to 9% over.", "cell": {"name": "cell 6", "atoms": "Sn52 O104", "side_Å": 12.75, "film's_density_g/cm³": 6.41, "defects_per_cm³": "5e+20"}, "table_in_r²SCAN": {"columns": "the O and its metals; and at its lowest minimum, H's distances to that O and to the next in Å, the furthest move of an atom of the film in Å, and the energy. Energies are in eV, over the table's lowest.", "rows": ["52 Sn3 1.045 1.38 0.9 0.99", "53 Sn3 1.012 1.71 0.3 1.41", "54 Sn3 0.987 2.01 0.4 1.37", "55 Sn3 0.976 2.30 0.5 1.47", "56 Sn3 0.976 2.22 0.6 0.98", "57 Sn3 1.083 1.28 0.7 1.05", "58 Sn2 0.990 1.68 0.2 0.51", "59 Sn3 1.003 1.63 0.3 1.56", "60 Sn3 0.989 1.96 0.6 1.36", "61 Sn4 0.979 2.34 0.5 1.51", "62 Sn3 0.981 1.92 0.4 1.88", "63 Sn3 0.992 1.71 1.4 0.81", "64 Sn2 0.985 2.00 0.5 0.48", "65 Sn3 0.971 2.48 0.5 1.24", "66 Sn3 1.011 1.68 0.9 1.25", "67 Sn3 0.977 2.00 0.3 1.74", "68 Sn3 0.979 1.93 0.7 1.54", "69 Sn3 1.006 1.56 0.2 1.38", "70 Sn2 1.009 1.67 0.4 0.14", "72 Sn3 1.002 2.05 0.5 1.97", "73 Sn3 0.998 1.69 0.2 1.30", "74 Sn3 0.986 1.85 1.5 0.24", "75 Sn3 0.987 1.90 0.7 0.75", "76 Sn2 0.973 2.11 0.2 0.00", "77 Sn3 0.980 2.00 0.4 1.63", "79 Sn3 1.033 1.50 0.6 1.09", "80 Sn4 0.985 1.88 0.8 0.81", "81 Sn3 1.006 1.78 0.7 0.86", "82 Sn3 0.998 1.55 1.0 1.30", "83 Sn4 1.006 1.57 0.3 1.18", "84 Sn3 0.998 1.75 0.6 0.81", "85 Sn3 0.975 2.24 0.3 1.77", "86 Sn3 0.978 1.95 1.0 1.49", "87 Sn3 1.016 1.51 1.4 0.86", "88 Sn3 1.005 1.84 0.5 1.35", "89 Sn2 1.035 1.44 0.6 0.98", "90 Sn2 0.982 2.02 0.2 1.04", "91 Sn3 0.988 1.92 0.2 1.41", "92 Sn3 0.989 1.75 0.3 0.93", "93 Sn3 1.013 1.50 1.8 1.02", "94 Sn2 0.972 2.21 0.5 0.30", "95 Sn3 1.001 1.56 0.5 1.54", "96 Sn3 1.004 1.76 0.3 1.65", "97 Sn3 0.983 1.95 0.8 0.27", "98 Sn3 1.003 1.60 0.7 0.52", "99 Sn3 1.084 1.29 0.3 1.43", "100 Sn3 0.980 2.00 0.4 1.89", "101 Sn3 0.982 2.15 0.2 1.39", "102 Sn3 1.035 1.54 0.2 1.74", "103 Sn3 0.984 2.09 0.5 1.40", "104 Sn3 1.013 1.52 0.2 1.70", "105 Sn3 1.003 1.71 0.4 1.15", "106 Sn3 0.995 1.80 0.5 1.67", "107 Sn3 0.987 2.17 0.4 1.80", "108 Sn3 0.976 2.08 0.7 1.81", "109 Sn3 0.975 2.05 0.2 1.01", "110 Sn3 0.979 1.90 0.3 1.53", "111 Sn3 0.976 2.31 0.3 1.64", "112 Sn3 0.971 2.17 0.2 1.87", "113 Sn2 1.065 1.41 0.3 0.68", "114 Sn3 0.987 2.02 1.8 0.71", "116 Sn3 0.996 1.87 1.2 1.18", "117 Sn3 0.992 1.61 0.2 1.81", "118 Sn3 0.974 2.16 0.8 1.66", "119 Sn3 0.982 2.01 1.7 0.97", "120 Sn3 1.000 1.79 0.8 0.51", "121 Sn3 1.027 1.59 0.4 1.14", "122 Sn3 1.033 1.56 0.6 1.00", "123 Sn3 1.066 1.53 0.9 1.08", "124 Sn3 1.056 1.43 0.3 1.34", "125 Sn3 0.980 2.22 0.4 1.34", "126 Sn3 1.025 1.56 0.5 0.90", "127 Sn2 0.978 2.18 1.3 0.22", "128 Sn3 0.992 1.96 0.7 1.05", "129 Sn3 1.029 1.48 0.7 1.04", "130 Sn3 1.049 1.49 0.6 1.59", "131 Sn2 0.977 1.94 0.6 0.68", "132 Sn3 1.031 1.65 0.8 0.92", "133 Sn3 0.981 2.01 0.2 1.34", "134 Sn3 1.013 1.61 1.1 0.88", "135 Sn3 0.966 2.05 0.7 1.32", "136 Sn3 1.006 1.61 0.3 0.43", "137 Sn3 0.980 1.91 0.4 1.47", "138 Sn2 0.986 2.14 1.7 0.42", "139 Sn2 0.989 1.87 0.5 1.08", "141 Sn3 0.977 1.90 0.8 1.41", "142 Sn3 0.988 2.25 0.3 0.95", "143 Sn3 0.975 2.37 0.2 1.46", "144 Sn3 0.974 2.40 0.2 1.74", "145 Sn3 0.968 1.93 0.5 1.86", "146 Sn3 1.067 1.39 0.6 1.50", "147 Sn3 0.976 2.31 0.2 1.04", "148 Sn3 0.997 1.60 0.6 1.08", "149 Sn3 0.990 2.11 0.3 1.39", "150 Sn3 0.995 1.79 1.4 0.56", "151 Sn3 0.976 2.46 0.2 1.30", "153 Sn3 0.993 1.81 0.3 1.52", "154 Sn3 0.977 2.13 0.4 1.04", "155 Sn3 0.989 1.71 0.3 1.17"], "mean_eV": 1.18, "standard_deviation_eV": 0.45, "mean_by_metals_eV": {"Sn2": "0.54 at 12 sites", "Sn4": "1.17 at 3 sites", "Sn3": "1.27 at 84 sites"}}, "O_on_which_no_minimum_was_kept": {"Sn3": 4, "Sn2": 1}, "cell's_gap_eV": {"r²SCAN": 1.06, "HSE06": 2.06, "DD-PBE0": 2.85, "HISS": 2.99, "HSE06, relaxed": 2.14}, "lowest_at_charge_+1": [{"site": "O 76 (Sn2)", "its_metals_in_the_perfect_film_(and_how_many_O_each_has)": "Sn at 1.99 Å (6 O), Sn at 2.02 Å (6 O)", "hydrogen_is": "a hydroxyl", "hydrogen": [{"nearest_O_Å": 0.972, "next_O_Å": 2.11, "between_those_O_Å": 2.86, "nearest_O's_metals": "Sn at 2.12 Å (6 O), Sn at 2.15 Å (6 O)", "Bader_charge_e": 0.64}], "H's_wavenumbers_cm⁻¹": [3642, 832, 521], "film's_change": {"furthest_move": "O by 0.24 Å"}, "atoms_within_3.5_Å_xyz": "H 0.00 0.00 0.00; O -0.08 -0.97 0.01; O 0.01 1.42 -1.56; Sn -0.89 -1.81 -1.76; Sn -0.73 -2.42 1.46; O -2.24 -0.32 -1.87; O -1.84 2.11 0.88; O 2.56 0.98 1.36; O 0.19 1.22 2.85; Sn -0.85 3.01 -0.69; O -1.77 -2.83 -0.24; O 0.38 3.28 0.92; O 1.23 -3.04 1.11", "formation_energy_eV": {"r²SCAN": -2.1, "HSE06": -1.97, "DD-PBE0": -1.63, "HISS": -1.7, "HSE06, relaxed": -1.91}}, {"site": "O 70 (Sn2)", "its_metals_in_the_perfect_film_(and_how_many_O_each_has)": "Sn at 1.98 Å (5 O), Sn at 1.99 Å (6 O)", "hydrogen_is": "a hydroxyl", "hydrogen": [{"nearest_O_Å": 1.009, "next_O_Å": 1.67, "between_those_O_Å": 2.66, "nearest_O's_metals": "Sn at 2.08 Å (6 O), Sn at 2.14 Å (5 O)", "Bader_charge_e": 0.65}], "H's_wavenumbers_cm⁻¹": [2887, 1233, 833], "film's_change": {"furthest_move": "O by 0.42 Å"}, "atoms_within_3.5_Å_xyz": "H 0.00 0.00 0.00; O 0.01 0.77 -0.65; O -0.15 -1.50 0.73; Sn -0.87 2.49 0.13; O -2.24 -0.89 -1.17; Sn -1.22 0.48 -2.38; Sn -0.89 -2.40 -0.95; O -1.85 1.58 1.67; O -0.29 -1.29 -2.78; O -2.13 2.00 -1.38; O 0.38 2.74 1.70; O 2.57 0.43 2.13; O 2.78 2.01 -0.29", "formation_energy_eV": {"r²SCAN": -1.97, "HSE06": -1.77, "DD-PBE0": -1.43, "HISS": -1.41, "HSE06, relaxed": -1.76}}, {"site": "O 74 (Sn3)", "its_metals_in_the_perfect_film_(and_how_many_O_each_has)": "Sn at 2.07 Å (5 O), Sn at 2.08 Å (7 O), Sn at 2.11 Å (6 O)", "hydrogen_is": "a hydroxyl", "hydrogen": [{"nearest_O_Å": 0.986, "next_O_Å": 1.85, "between_those_O_Å": 2.73, "nearest_O's_metals": "Sn at 2.04 Å (6 O), Sn at 2.11 Å (6 O)", "Bader_charge_e": 0.67}], "H's_wavenumbers_cm⁻¹": [3346, 993, 593], "film's_change": {"furthest_move": "Sn by 1.54 Å", "move_over_0.5_Å": "2 Sn and 5 O", "bonds_broken": "6 Sn–O", "bonds_made": "2 Sn–O"}, "atoms_within_3.5_Å_xyz": "H 0.00 0.00 0.00; O 0.94 0.26 0.13; O -1.21 -0.97 -1.01; O -1.24 0.02 1.82; Sn 2.28 0.76 -1.31; O -1.39 2.36 -0.43; O 0.26 -2.60 0.95; Sn 1.92 0.76 1.93; Sn -0.36 -1.06 -2.77; O 0.97 0.42 -2.85; O 0.60 2.36 1.90; Sn -1.22 -1.92 2.10; Sn 0.26 3.25 0.14; O 1.08 -2.31 -2.17; O 1.55 2.72 -1.39", "formation_energy_eV": {"r²SCAN": -1.86, "HSE06": -1.85, "DD-PBE0": -1.53, "HISS": -1.74, "HSE06, relaxed": -1.84}}], "lowest_H⁻_at_charge_−1,_from_146_starts": [{"hydrogen_is": "H on metal", "hydrogen": [{"nearest_O_Å": 2.518, "its_metals": "Sn at 1.70 Å (5 O)", "Bader_charge_e": -0.24}], "H's_wavenumbers_cm⁻¹": [1957, 716, 509], "film's_change": {"furthest_move": "O by 0.29 Å"}, "atoms_within_3.5_Å_xyz": "H 0.00 0.00 0.00; Sn 1.05 1.11 -0.72; O -2.34 -0.49 -0.79; O -0.60 1.48 -2.15; O 2.53 0.65 0.70; O 1.46 -1.97 1.35; O -0.80 -2.88 -0.12; O 0.16 2.99 -0.06; O 1.70 0.43 -2.60; O -0.40 -1.48 -2.74; O -0.31 1.56 2.77; O 2.15 -2.04 -1.42; Sn -2.02 -2.15 -1.76", "formation_energy_eV": {"r²SCAN": 0.6, "HSE06": 0.46, "DD-PBE0": 0.1, "HISS": 0.02, "HSE06, relaxed": 0.36}}, {"hydrogen_is": "H on metal", "hydrogen": [{"nearest_O_Å": 2.612, "its_metals": "Sn at 1.84 Å (5 O), Sn at 2.06 Å (5 O)", "Bader_charge_e": -0.44}], "H's_wavenumbers_cm⁻¹": [1459, 910, 727], "film's_change": {"furthest_move": "Sn by 0.49 Å"}, "atoms_within_3.5_Å_xyz": "H 0.00 0.00 0.00; Sn -0.33 1.15 1.39; Sn 1.56 -0.54 -1.24; O 2.24 -1.25 0.49; O -1.26 2.38 0.08; O 1.16 0.27 2.43; O 2.45 1.19 -0.19; O -2.42 0.44 1.19; O 0.48 0.15 -2.70; O 0.86 -2.54 -1.29; O -2.48 0.58 -1.91; O -1.18 -1.17 2.76; O 0.83 2.86 1.61; O -0.41 -3.30 0.83; O -2.62 -2.24 0.18; Sn 3.13 0.25 1.53", "formation_energy_eV": {"r²SCAN": 0.64, "HSE06": 0.59, "DD-PBE0": 0.24, "HISS": 0.1, "HSE06, relaxed": 0.51}}], "level_(+1/−1)_with_H⁻_alone_at_−1,_from_the_conduction_edge_eV": {"r²SCAN": 1.35, "HSE06": 1.21, "DD-PBE0": 0.87, "HISS": 0.88, "HSE06, relaxed": 1.14}, "methods_agree_on_its_sign": true, "lowest_hydroxyls_beside_two_trapped_electrons_at_charge_−1,_from_274_starts": [{"hydrogen_is": "a hydroxyl", "hydrogen": [{"nearest_O_Å": 0.995, "next_O_Å": 1.72, "between_those_O_Å": 2.71, "nearest_O's_metals": "Sn at 2.10 Å (6 O), Sn at 2.11 Å (5 O)", "Bader_charge_e": 0.63}], "trapped_electrons": {"of_the_highest_filled_level": "Sn with 4 O has 20% (and gains 0.72 e), Sn with 5 O has 11% (and gains 0.32 e)", "closest_of_those_metals": "Sn–Sn at 2.86 Å, against 3.32 in the perfect film"}, "H's_wavenumbers_cm⁻¹": [3132, 1242, 836], "film's_change": {"furthest_move": "O by 2.56 Å", "move_over_0.5_Å": "3 O and 1 Sn", "bonds_broken": "3 Sn–O", "bonds_made": "2 Sn–O"}, "atoms_within_3.5_Å_xyz": "H 0.00 0.00 0.00; O 0.71 -0.17 0.67; O -1.38 0.33 -0.98; O 1.52 -0.18 -1.99; Sn 2.44 -0.79 -0.36; O -1.52 0.49 2.04; Sn 0.57 1.19 2.28; Sn -2.71 0.89 0.49; O 1.55 2.60 -0.59; O -1.68 -2.45 1.14; Sn -2.40 -1.10 -2.00; O 1.73 -2.82 -0.37; O -1.22 -2.65 -1.76; Sn 1.66 1.74 -2.42; Sn -0.36 -3.43 -0.16", "formation_energy_eV": {"r²SCAN": -0.7, "HSE06": -0.84, "DD-PBE0": -1.19, "HISS": -1.2, "HSE06, relaxed": -0.92}}, {"hydrogen_is": "a hydroxyl", "hydrogen": [{"nearest_O_Å": 0.98, "next_O_Å": 1.98, "between_those_O_Å": 2.83, "nearest_O's_metals": "Sn at 2.06 Å (6 O), Sn at 2.22 Å (5 O)", "Bader_charge_e": 0.64}], "trapped_electrons": {"of_the_highest_filled_level": "Sn with 3 O has 36% (and gains 1.03 e)"}, "H's_wavenumbers_cm⁻¹": [3488, 976, 698], "film's_change": {"furthest_move": "Sn by 1.38 Å", "move_over_0.5_Å": "1 Sn and 3 O", "bonds_broken": "3 Sn–O", "bonds_made": "2 Sn–O"}, "atoms_within_3.5_Å_xyz": "H 0.00 0.00 0.00; O -0.18 -0.94 0.19; O -0.78 1.69 -0.65; Sn -1.75 -1.74 -0.88; O 1.84 -0.44 -2.02; O 2.65 -1.16 0.35; Sn 1.27 -2.61 0.26; O -1.23 -0.59 -2.67; O 1.73 1.11 2.29; O -3.02 -0.14 -0.91; Sn -2.01 1.25 -2.16; O 1.95 2.59 -0.16; O -0.38 -3.34 -0.58", "formation_energy_eV": {"r²SCAN": -0.38, "HSE06": -0.41, "DD-PBE0": -0.75, "HISS": -0.55, "HSE06, relaxed": -0.5}}, {"hydrogen_is": "a hydroxyl", "hydrogen": [{"nearest_O_Å": 0.971, "next_O_Å": 2.52, "between_those_O_Å": 3.46, "nearest_O's_metals": "Sn at 2.14 Å (6 O), Sn at 2.17 Å (5 O)", "Bader_charge_e": 0.61}], "trapped_electrons": {"of_the_highest_filled_level": "Sn with 5 O has 18% (and gains 0.58 e), Sn with 5 O has 14% (and gains 0.53 e)", "closest_of_those_metals": "Sn–Sn at 3.00 Å, against 3.53 in the perfect film"}, "H's_wavenumbers_cm⁻¹": [3660, 1040, 421], "film's_change": {"furthest_move": "O by 2.99 Å", "move_over_0.5_Å": "2 O and 1 Sn", "bonds_broken": "4 Sn–O", "bonds_made": "3 Sn–O"}, "atoms_within_3.5_Å_xyz": "H 0.00 0.00 0.00; O 0.80 -0.55 0.03; O -1.57 1.93 -0.38; O 0.61 1.81 1.86; Sn 2.35 0.20 -1.29; Sn 0.82 -2.02 1.58; O -0.62 -0.88 2.47; O -1.51 -0.29 -2.23; O 0.99 1.88 -2.10; O 0.37 -3.26 0.12; O 1.35 -0.62 -2.98; Sn -0.99 2.98 1.17; Sn -0.17 0.74 -3.31", "formation_energy_eV": {"r²SCAN": -0.3, "HSE06": -0.37, "DD-PBE0": -0.71, "HISS": -0.69, "HSE06, relaxed": -0.44}, "notes": ["The film doesn't go back once this form is undone, but in r²SCAN stays 0.16 eV over where it began, which could hide a gain of its own."]}], "that_level_with_the_lower_of_H⁻_and_a_hydroxyl_beside_two_trapped_electrons_eV": {"r²SCAN": 0.7, "HSE06": 0.56, "DD-PBE0": 0.22, "HISS": 0.27, "HSE06, relaxed": 0.5}, "methods_agree_on_that_one's_sign": true, "notes": ["The defect was undone at 45 minima of charge +1, and the film gained under 0.05 eV at each."], "run_times": ["rough r²SCAN relaxations of a search, in our DFT code, 152 runs (156 to 157 atoms): 63 to 3,744 s each on 4 vCPUs (AMD EPYC, AMD EPYC 9755, Intel Xeon).", "r²SCAN single points at the search's sites, with the search for lower states, in our DFT code, 5 runs (157 atoms): 21 to 95 s each on one H100.", "r²SCAN relaxation and single point, in our DFT code, 13 runs (156 to 157 atoms): 124 to 776 s each on 8 vCPUs (AMD EPYC, AMD EPYC 9755, Intel Xeon).", "single points in HSE06, DD-PBE0, HISS, with the search for lower states, in our DFT code, 26 runs (156 to 157 atoms): 34 to 74 s each on one H100.", "HSE06 relaxation and single point, in our DFT code, 11 runs (156 to 157 atoms): 20 to 31 s each on one H100.", "single points in r²SCAN, HSE06, DD-PBE0, HISS, with the search for lower states, in our DFT code (156 atoms): 114 s on one H100.", "single points in HSE06, with the search for lower states, in our DFT code (156 atoms): 35 s on one H100.", "the whole cell's rough r²SCAN force constants, by finite differences, in our DFT code, 20 runs (157 atoms): 106 to 167 s each on one H100.", "r²SCAN saddle search and single point, in our DFT code, 15 runs (157 atoms): 259 to 954 s each on 8 vCPUs (AMD EPYC, Intel Xeon).", "HSE06 saddle search and single point, in our DFT code, 13 runs (157 atoms): 28 to 43 s each on one H100.", "the molecule H₂ in each method, in our DFT code (2 atoms): 61 s on one H200.", "r²SCAN force constants by finite differences, in our DFT code, 10 runs (157 atoms): 181 to 839 s each on 8 vCPUs (AMD EPYC, AMD EPYC 9755, Intel Xeon)."]}